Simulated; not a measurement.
{"formula": "Ca2PF", "space_group": "Pmmn", "property": "effective masses", "method": {"name": "r²SCAN without spin–orbit coupling or phonons, as the bare bands' conductivity masses, averaged over each edge's carriers at 300 K", "program": "The DFT code and BoltzTraP2 26.3.1", "known_error": "In our tests against HSE06 with spin–orbit coupling, r²SCAN's mean masses were 8% off for the electrons of 12 semiconductors and 13% off for the holes of nine, which were mostly too light."}, "notes": ["A carrier's mass is the harmonic mean over directions.", "The distance to the next band is the least at one k-point, among the states within 0.1 eV of the edge.", "Values are capped at 50 mₑ. A heavier mass is only rough, and the interpolation's noise can make it far too light.", "Coordinates of k are in the reciprocal axes of the conventional cell.", "The remaining notes are on the crystal's structure and ground state.", "The gap in r²SCAN is typically 20 to 30% too narrow, by our tests."], "structure": {"origin_choice": 2, "cell": {"a": 3.884, "b": 4.278, "c": 10.206}, "sites": [["Ca", "2a", 0.25, 0.25, 0.1112], ["Ca", "2b", 0.25, 0.75, 0.3855], ["P", "2a", 0.25, 0.25, 0.8228], ["F", "2a", 0.25, 0.25, 0.4709]], "relaxed_in": "r²SCAN", "starting_structure": "a calculated one from the Alexandria database"}, "values": {"electron_mass_mₑ": 0.39, "electron_masses_by_direction_mₑ": {"along a": 0.23, "along b": 0.31, "along c": 5.4}, "electron_density_of_states_mass_mₑ": 0.61, "effective_density_of_conduction_states_at_300_K_per_cm3": 1.2e+19, "conduction_bottom_at": "Γ", "distance_to_the_next_conduction_band_eV": 0.24, "hole_mass_mₑ": 0.46, "hole_masses_by_direction_mₑ": {"along a": 0.17, "along b": 1.9, "along c": "over 50"}, "hole_density_of_states_mass_mₑ": 1.7, "effective_density_of_valence_states_at_300_K_per_cm3": 5.6e+19, "valence_top_at": "zone-boundary point k = (0, 0, 0.5)", "distance_to_the_next_valence_band_eV": 0.0}, "ground_state": {"method": "r²SCAN", "program": "dft", "energy_above_hull_meV_per_atom": 23, "magnetic_order": "none"}, "notes_on_the_results": {"notes": ["Holes, whose edge lies at the zone-boundary point k = (0, 0, 0.5): 0.17 mₑ along a, 1.88 along b and 87 along c, with a harmonic mean of 0.46. Their density-of-states mass, with all bands and valleys, is 1.70 mₑ. At the edge's own wavevector, the next band lies 0.05 eV lower. Among the states within 0.1 eV of the edge, that vertical distance falls to zero."]}, "run_times": {"this_property": ["r²SCAN single point with band energies (8 atoms, 60 k-points, bands at 64 k-points): 13 s on 4 vCPUs (AMD EPYC).", "r²SCAN single point with band energies, 5 runs (8 atoms, 60 k-points): from 7 s (bands at 240 k-points) to 8 s (bands at 320 k-points) on 16 vCPUs (AMD EPYC), summing to 37 s.", "BoltzTraP2, band interpolation and Boltzmann transport (8 atoms, 4 bands, 774 irreducible k-points): 21 s on 4 vCPUs (AMD EPYC).", "Together these used 12 vCPU-minutes."]}}